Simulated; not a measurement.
{"material": "ScSb on AlGaN₂(0001)", "family": "contacts to nitride semiconductors", "design": {"semiconductor": "AlGaN2", "face": "(0001)", "contact": "ScSb"}, "name": "ScSb on AlGaN₂(0001)", "semiconductor": "AlGaN2", "semiconductor_face": "(0001)", "contact": "ScSb", "contact_structure": "relaxed from COD 1527139", "contact_space_group": "Fm-3m", "spin": "none, so any magnetic order is left out", "terminating_element": null, "segregated_element": null, "method": "Periodic cells of alternating semiconductor and contact, each with two interfaces and its own orientation of the contact, which takes the strain. The learned potential PET-MAD chose each cell's endings and arrangement. Our DFT code then relaxed all but the semiconductor's middle in r²SCAN (PAW, 480 eV). A barrier joins r²SCAN's Fermi level to the bulk's HSE06 band edges through the electrostatic potential in that middle, with spin–orbit coupling in the valence edge. It is the named face's, and the interface energy is the mean of that face's and the opposite one's. The interface energy is against the bulk semiconductor and the strained contact, whose strain energy is the learned potential's, at the chemical potentials given, which are in the middle of any range that is left free, and against the pure element for any added atoms. That with no reservoir has each cell at the potentials that favour it least, of those that the two crystals allow with the difference between the two mixed elements held as given. A relaxation has settled once its forces are under 0.12 eV/Å and the next step promises under 0.03 eV, or once they are under 0.35 eV/Å and two steps have gained under 0.03 eV.", "check_against_measurements": {"summary": "This method failed its comparison with measurements on such contacts. Against published electron barriers of 13 contacts on GaN and AlN, it was 1.16 eV off (root mean square), though studies of n-type and p-type layers differ by more than that among themselves. Within one study, the difference between two contacts was 1.00 eV off, which is worse than the 0.42 eV of predicting none. AlGaN₂, BN, most compounds and interface energies are unchecked. That comparison came before the search was made to favour stoichiometric faces, and a rerun of most of its cases was still worse than predicting none. The calculated gaps of GaN and AlN are 3.15 and 5.61 eV, against a measured 3.43 (Liu et al., MRS Proceedings) and 6.02 (Physical Review B 82, 075208, 2010). So these values are this method's, and aren't known to be a real contact's.", "properties": {}}, "notes": ["across this face the ordered alloy is a stack of pure planes, and each face is tried with only three of its four endings, so which parent compound's layer the contact meets, and a surplus of up to a plane, needn't be a preference", "on this polar face the barrier is rough, as the potential's slope in the semiconductor's middle is followed in a straight line to the face", "every interface is clean and at 0 K; the search lets the outer 3 to 4 Å of each crystal mix, which for a reactive metal can take up most or all of the contact, as that may be only 11 Å thick", "the search is short and can miss the lowest arrangement, and the barriers have no image lowering or band bending", "the k-mesh is shifted to leave out the zone's centre, so states at a band's very edge aren't sampled; a negative barrier means that the Fermi level lies in the band, and its size is rough", "VASP supplied the band edges' small steps from the k-mesh to the true extrema, and the spin–orbit shift", "the two mixed elements' chemical potentials differ as the energies of formation of AlN and GaN do, or as nearly as the contact allows", "in choosing the cells, any more or less N than a stoichiometric face has was priced at whichever end of the semiconductor's range of chemical potentials favours it least", "AlGaN₂ is an ordered crystal, which stands for the alloy with equal parts", "the search could add or remove outer atoms, so the element that meets the contact needn't be the one that usually ends this face"], "caution": "Some of these results are doubtful; see the notes after them.", "electron_barrier_eV": 2.37, "hole_barrier_eV": 1.82, "hse06_band_gap_eV": 4.18, "interface_energy_J_per_m2": -0.27, "interface_energy_with_no_reservoir_J_per_m2": 0.92, "values_are": "means over the cells", "cells_without_a_result": 0, "barrier_standard_error_eV": 0.27, "barrier_standard_error_is": "from the 0.27 eV by which such a contact's cells usually scatter", "chemical_potentials_against_the_elements_eV": {"Al": -2.6, "Ga": -0.65, "N": -0.65, "Sc": -1.14, "Sb": -1.14}, "cells": [{"contact_face": "(111)", "contact_strains_percent": [0.0, 0.0], "area_angstrom2": 60.0, "formula": "Al28Ga30N63Sb16Sc21", "electron_barrier_eV": 2.37, "hole_barrier_eV": 1.82, "interface_energy_J_per_m2": -0.27, "rough_electron_barrier_at_the_opposite_face_eV": 1.14, "k_mesh": [4, 4, 1], "largest_force_eV_per_angstrom": 0.068, "relaxation_settled": true, "thickest_mixed_layer_angstrom": 0.0, "contact_atoms": 37, "contact_atoms_over_3.6_angstrom_from_the_semiconductors": 20, "structure_from_the_learned_potential": {"lattice_angstrom": [[-1.573, 8.172, 0.0], [-6.291, -5.448, 0.0], [-2.534, 0.917, 37.169]], "species": ["Sb", "Sb", "Sb", "Sb", "Sc", "Sc", "Sc", "Sc", "Sc", "N", "N", "N", "N", "N", "N", "N", "Ga", "Ga", "Ga", "Ga", "Ga", "Ga", "N", "N", "N", "N", "N", "N", "N", "Al", "Al", "Al", "Al", "Al", "Al", "Al", "N", "N", "N", "N", "N", "N", "N", "Ga", "Ga", "Ga", "Ga", "Ga", "Ga", "Ga", "N", "N", "N", "N", "N", "N", "N", "Al", "Al", "Al", "Al", "Al", "Al", "Al", "N", "N", "N", "N", "N", "N", "N", "Ga", "Ga", "Ga", "Ga", "Ga", "Ga", "Ga", "N", "N", "N", "N", "N", "N", "N", "Al", "Al", "Al", "Al", "Al", "Al", "Al", "N", "N", "N", "N", "N", "N", "N", "Ga", "Ga", "Ga", "Ga", "Ga", "Ga", "Ga", "N", "N", "N", "N", "N", "N", "N", "Al", "Al", "Al", "Al", "Al", "Al", "Al", "N", "N", "N", "N", "N", "N", "N", "Ga", "Ga", "Ga", "Sc", "Sc", "Sc", "Sc", "Sb", "Sb", "Sb", "Sb", "Sc", "Sc", "Sc", "Sc", "Sb", "Sb", "Sb", "Sb", "Sc", "Sc", "Sc", "Sc", "Sb", "Sb", "Sb", "Sb", "Sc", "Sc", "Sc", "Sc"], "cartesian_positions_angstrom": [[-3.146, 5.446, -14.184], [-2.35, 1.254, -13.77], [-6.209, 2.79, -13.77], [-5.606, -1.319, -13.772], [-1.5, 6.461, -12.066], [-3.082, 3.515, -12.063], [-3.276, -1.81, -12.064], [-4.719, 0.908, -11.971], [-6.292, -3.635, -11.482], [-1.622, 8.033, -10.706], [-1.665, 2.831, -10.701], [-4.578, -2.701, -10.705], [-3.147, 5.444, -10.723], [-3.256, -0.078, -10.608], [-4.598, 2.664, -10.607], [-6.302, 0.131, -10.605], [-1.596, -0.855, -9.831], [-1.512, 4.529, -9.829], [-4.756, 4.489, -9.832], [-3.011, 1.762, -9.789], [-4.83, -1.002, -9.789], [-6.314, 1.956, -9.79], [-1.585, -0.914, -7.929], [-1.57, 4.553, -7.927], [-4.707, 4.53, -7.93], [-4.743, -0.917, -7.898], [-3.126, 1.797, -7.897], [-6.285, 1.841, -7.898], [-6.291, -3.633, -7.824], [-4.773, -2.766, -7.311], [-1.51, 2.697, -7.31], [-0.008, 0.067, -7.311], [-3.146, 5.448, -7.316], [-4.7, 2.723, -7.298], [-3.154, -0.016, -7.298], [-6.299, 0.015, -7.297], [-4.702, -2.72, -5.424], [-6.292, 0.002, -5.435], [-3.148, -0.001, -5.435], [-4.717, 2.724, -5.435], [-0.006, -0.017, -5.425], [-1.586, 2.738, -5.424], [-3.147, 5.448, -5.448], [-6.292, -3.631, -4.775], [-1.577, 4.541, -4.749], [-4.719, -0.913, -4.749], [-6.296, 1.82, -4.749], [-1.572, -0.91, -4.75], [-3.141, 1.819, -4.749], [-4.717, 4.544, -4.749], [-6.291, -3.632, -2.798], [-1.573, 4.54, -2.798], [-4.718, -0.908, -2.798], [-6.291, 1.816, -2.798], [-1.573, -0.908, -2.798], [-3.145, 1.816, -2.798], [-4.718, 4.54, -2.798], [-4.718, -2.724, -2.226], [-6.291, 0.0, -2.226], [-3.145, 0.0, -2.226], [-4.718, 2.724, -2.226], [0.0, 0.0, -2.226], [-1.573, 2.724, -2.226], [-3.145, 5.448, -2.226], [-4.718, -2.724, -0.334], [-6.291, 0.0, -0.334], [-3.145, 0.0, -0.334], [-4.718, 2.724, -0.334], [0.0, 0.0, -0.334], [-1.573, 2.724, -0.334], [-3.145, 5.448, -0.334], [-6.291, -3.632, 0.334], [-1.573, 4.54, 0.334], [-4.718, -0.908, 0.334], [-6.291, 1.816, 0.334], [-1.573, -0.908, 0.334], [-3.145, 1.816, 0.334], [-4.718, 4.54, 0.334], [-6.291, -3.632, 2.3], [-1.573, 4.54, 2.3], [-4.718, -0.908, 2.3], [-6.291, 1.816, 2.3], [-1.573, -0.908, 2.3], [-3.145, 1.816, 2.3], [-4.718, 4.54, 2.3], [-4.718, -2.724, 2.872], [-6.291, 0.0, 2.872], [-3.145, 0.0, 2.872], [-4.718, 2.724, 2.872], [0.0, 0.0, 2.872], [-1.573, 2.724, 2.872], [-3.145, 5.448, 2.872], [-4.722, -2.719, 4.769], [-6.287, -0.003, 4.775], [-3.148, -0.004, 4.768], [-4.714, 2.726, 4.766], [-0.006, 0.0, 4.768], [-1.574, 2.725, 4.769], [-3.148, 5.454, 4.765], [-6.291, -3.631, 5.427], [-1.58, 4.544, 5.422], [-4.711, -0.909, 5.448], [-6.29, 1.821, 5.413], [-1.578, -0.906, 5.44], [-3.143, 1.808, 5.428], [-4.721, 4.546, 5.422], [-4.728, 4.549, 7.377], [-1.59, 4.55, 7.387], [-3.133, 1.802, 7.39], [-6.28, 1.825, 7.371], [-4.708, -0.911, 7.438], [-1.579, -0.905, 7.409], [-6.294, -3.64, 7.394], [-7.86, 2.71, 7.953], [-1.573, 2.73, 7.941], [-4.724, -2.743, 7.989], [-6.299, 0.013, 7.924], [-3.176, 5.454, 7.982], [-4.695, 2.735, 7.934], [-3.13, 0.006, 8.04], [-4.778, -2.781, 9.889], [-7.824, 2.697, 9.853], [-1.536, 2.773, 9.83], [-3.213, 5.421, 9.869], [-6.361, 0.074, 9.807], [-4.659, 2.725, 9.792], [-3.095, -0.006, 9.955], [-6.344, -3.679, 10.496], [-1.598, 4.581, 10.435], [-6.219, 1.858, 10.425], [-1.506, -0.963, 10.884], [-4.789, -0.892, 10.676], [-4.774, 4.49, 10.842], [-3.086, 1.85, 10.818], [-1.709, 4.995, 13.034], [-5.142, 2.192, 13.002], [-0.947, 1.09, 13.026], [-3.974, -1.847, 13.189], [-5.648, -0.067, 14.758], [-2.636, 2.761, 14.67], [-4.898, -4.063, 14.786], [-1.644, -1.308, 14.709], [-0.937, 7.254, 16.464], [-4.089, 4.569, 16.47], [-0.228, 3.174, 16.485], [-3.294, 0.484, 16.45], [-4.118, -1.797, 18.147], [-0.94, 0.878, 18.16], [-4.904, 2.287, 18.15], [-1.735, 5.029, 18.171], [-5.662, 0.022, 19.892], [-2.53, 2.728, 19.827], [-4.9, -4.065, 19.891], [-1.762, -1.368, 19.896], [-4.07, 4.443, 21.564], [-0.962, 7.276, 21.583], [-3.246, 0.546, 21.567], [-0.278, 3.213, 21.561]]}, "structure_relaxed_in_r2scan": {"lattice_angstrom": [[-1.573, 8.172, 0.0], [-6.291, -5.448, 0.0], [-2.495, 0.937, 37.148]], "species": ["Sb", "Sb", "Sb", "Sb", "Sc", "Sc", "Sc", "Sc", "Sc", "N", "N", "N", "N", "N", "N", "N", "Ga", "Ga", "Ga", "Ga", "Ga", "Ga", "N", "N", "N", "N", "N", "N", "N", "Al", "Al", "Al", "Al", "Al", "Al", "Al", "N", "N", "N", "N", "N", "N", "N", "Ga", "Ga", "Ga", "Ga", "Ga", "Ga", "Ga", "N", "N", "N", "N", "N", "N", "N", "Al", "Al", "Al", "Al", "Al", "Al", "Al", "N", "N", "N", "N", "N", "N", "N", "Ga", "Ga", "Ga", "Ga", "Ga", "Ga", "Ga", "N", "N", "N", "N", "N", "N", "N", "Al", "Al", "Al", "Al", "Al", "Al", "Al", "N", "N", "N", "N", "N", "N", "N", "Ga", "Ga", "Ga", "Ga", "Ga", "Ga", "Ga", "N", "N", "N", "N", "N", "N", "N", "Al", "Al", "Al", "Al", "Al", "Al", "Al", "N", "N", "N", "N", "N", "N", "N", "Ga", "Ga", "Ga", "Sc", "Sc", "Sc", "Sc", "Sb", "Sb", "Sb", "Sb", "Sc", "Sc", "Sc", "Sc", "Sb", "Sb", "Sb", "Sb", "Sc", "Sc", "Sc", "Sc", "Sb", "Sb", "Sb", "Sb", "Sc", "Sc", "Sc", "Sc"], "cartesian_positions_angstrom": [[-3.158, 5.436, -14.187], [-2.362, 1.249, -13.765], [-6.23, 2.785, -13.774], [-5.632, -1.325, -13.753], [-1.495, 6.462, -12.088], [-3.086, 3.508, -12.077], [-3.292, -1.789, -12.107], [-4.73, 0.909, -12.017], [-6.287, -3.631, -11.5], [-1.621, 8.035, -10.696], [-1.662, 2.834, -10.689], [-4.573, -2.699, -10.697], [-3.139, 5.445, -10.69], [-3.256, -0.072, -10.587], [-4.598, 2.666, -10.59], [-6.296, 0.135, -10.581], [-1.596, -0.859, -9.843], [-1.514, 4.536, -9.835], [-4.748, 4.498, -9.842], [-3.015, 1.76, -9.802], [-4.825, -0.995, -9.803], [-6.31, 1.958, -9.8], [-1.583, -0.914, -7.918], [-1.57, 4.552, -7.914], [-4.706, 4.533, -7.918], [-4.74, -0.918, -7.889], [-3.126, 1.801, -7.889], [-6.286, 1.841, -7.888], [-6.29, -3.632, -7.806], [-4.768, -2.764, -7.32], [-1.512, 2.699, -7.319], [-0.009, 0.064, -7.32], [-3.145, 5.448, -7.32], [-4.701, 2.725, -7.306], [-3.152, -0.014, -7.306], [-6.297, 0.014, -7.306], [-4.698, -2.72, -5.416], [-6.29, 0.002, -5.428], [-3.146, -0.001, -5.428], [-4.716, 2.723, -5.428], [-0.005, -0.019, -5.416], [-1.585, 2.738, -5.416], [-3.145, 5.448, -5.439], [-6.29, -3.632, -4.78], [-1.575, 4.541, -4.752], [-4.717, -0.913, -4.753], [-6.295, 1.818, -4.753], [-1.572, -0.911, -4.752], [-3.141, 1.819, -4.753], [-4.715, 4.542, -4.752], [-6.291, -3.632, -2.798], [-1.573, 4.54, -2.798], [-4.718, -0.908, -2.798], [-6.291, 1.816, -2.798], [-1.573, -0.908, -2.798], [-3.145, 1.816, -2.798], [-4.718, 4.54, -2.798], [-4.718, -2.724, -2.226], [-6.291, 0.0, -2.226], [-3.145, 0.0, -2.226], [-4.718, 2.724, -2.226], [0.0, 0.0, -2.226], [-1.573, 2.724, -2.226], [-3.145, 5.448, -2.226], [-4.718, -2.724, -0.334], [-6.291, 0.0, -0.334], [-3.145, 0.0, -0.334], [-4.718, 2.724, -0.334], [0.0, 0.0, -0.334], [-1.573, 2.724, -0.334], [-3.145, 5.448, -0.334], [-6.291, -3.632, 0.334], [-1.573, 4.54, 0.334], [-4.718, -0.908, 0.334], [-6.291, 1.816, 0.334], [-1.573, -0.908, 0.334], [-3.145, 1.816, 0.334], [-4.718, 4.54, 0.334], [-6.291, -3.632, 2.3], [-1.573, 4.54, 2.3], [-4.718, -0.908, 2.3], [-6.291, 1.816, 2.3], [-1.573, -0.908, 2.3], [-3.145, 1.816, 2.3], [-4.718, 4.54, 2.3], [-4.718, -2.724, 2.872], [-6.291, 0.0, 2.872], [-3.145, 0.0, 2.872], [-4.718, 2.724, 2.872], [0.0, 0.0, 2.872], [-1.573, 2.724, 2.872], [-3.145, 5.448, 2.872], [-4.724, -2.718, 4.76], [-6.287, -0.003, 4.765], [-3.149, -0.005, 4.76], [-4.713, 2.727, 4.757], [-0.006, 0.0, 4.758], [-1.573, 2.725, 4.759], [-3.149, 5.455, 4.756], [-6.291, -3.632, 5.432], [-1.582, 4.544, 5.425], [-4.713, -0.909, 5.453], [-6.29, 1.821, 5.417], [-1.579, -0.905, 5.444], [-3.143, 1.808, 5.43], [-4.723, 4.548, 5.425], [-4.732, 4.553, 7.368], [-1.593, 4.551, 7.377], [-3.134, 1.806, 7.381], [-6.283, 1.827, 7.363], [-4.714, -0.909, 7.428], [-1.58, -0.904, 7.401], [-6.297, -3.64, 7.388], [-7.86, 2.71, 7.964], [-1.574, 2.734, 7.946], [-4.73, -2.741, 7.998], [-6.306, 0.016, 7.932], [-3.178, 5.454, 7.987], [-4.698, 2.738, 7.936], [-3.134, 0.006, 8.04], [-4.786, -2.772, 9.891], [-7.823, 2.693, 9.855], [-1.533, 2.779, 9.821], [-3.22, 5.42, 9.86], [-6.372, 0.07, 9.801], [-4.662, 2.728, 9.782], [-3.108, -0.006, 9.948], [-6.355, -3.683, 10.514], [-1.61, 4.583, 10.46], [-6.21, 1.852, 10.447], [-1.51, -0.962, 10.868], [-4.804, -0.886, 10.685], [-4.784, 4.491, 10.838], [-3.086, 1.853, 10.79], [-1.771, 4.967, 13.055], [-5.11, 2.175, 12.984], [-0.95, 1.079, 13.029], [-3.939, -1.868, 13.189], [-5.648, -0.079, 14.73], [-2.638, 2.736, 14.68], [-4.896, -4.083, 14.749], [-1.637, -1.305, 14.727], [-0.919, 7.259, 16.466], [-4.085, 4.57, 16.454], [-0.202, 3.165, 16.457], [-3.307, 0.471, 16.447], [-4.114, -1.8, 18.137], [-0.932, 0.892, 18.133], [-4.878, 2.297, 18.135], [-1.726, 5.023, 18.139], [-5.653, 0.031, 19.868], [-2.512, 2.736, 19.82], [-4.89, -4.063, 19.876], [-1.735, -1.363, 19.866], [-4.059, 4.472, 21.511], [-0.955, 7.283, 21.542], [-3.253, 0.54, 21.521], [-0.244, 3.218, 21.524]]}}], "notes_on_the_results": {"notes": ["in cell 1 the two interfaces together hold much more N than the semiconductor's formula gives, as the search could add and remove atoms; a real contact with less N to draw on could have another barrier", "a negative interface energy may mean that the two crystals gain by reacting, or may come from where a free chemical potential was put in its range. The barrier is that of the arrangements found, and another search could give a different one", "the search could add or remove atoms at the chemical potentials given, as if from a reservoir, and the interface energy includes what that gained; had the two crystals been their only source, with pure elements left over or the alloy's proportions shifted, the same cells would give 0.92 J/m², or less if those elements reacted in turn"]}, "run_times": ["structure search with the learned potential PET-MAD, 2 runs (158 to 159 atoms): 710 to 1,016 s each on 16 vCPUs (AMD EPYC).", "r²SCAN relaxation in our DFT code (158 atoms): 183 s on 16 vCPUs (AMD EPYC).", "r²SCAN single point in our DFT code (158 atoms): 1,195 s on 16 vCPUs (Intel Xeon)."]}